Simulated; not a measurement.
{"formula": "Cs2PdI2Br4", "space_group": "I4/mmm", "property": "refractive index and optical absorption", "method": {"name": "r²SCAN+rVV10 by independent particles, moved to HSE06's gap, without excitons, local fields, phonons or spin–orbit coupling", "program": "dft", "known_error": "In our tests on 54 crystals with direct gaps over 1.2 eV, it missed the refractive index measured below the gap by 3% on average, while Abbe numbers were about a quarter too high, and absorption near the edge was often only half the measured."}, "notes": ["If p, d or f levels of I form a band edge, spin–orbit coupling mixes them, which can brighten a weak or forbidden transition, though not one that parity forbids.", "The onsets share the error of HSE06's gap. In our tests on nine compounds of Pd, Pt or Ir without moments, none an oxide, fluoride or chloride, HSE06 missed the measured gap by 0.3 eV on average, either way.", "Coordinates of k are in the reciprocal axes of the conventional cell.", "The remaining notes are on the crystal's structure and ground state.", "With spin–orbit coupling a gap in r²SCAN+rVV10 is usually too narrow, so it needn't be nearer the real one than the gap without."], "caution": "Some of these results are doubtful; see the notes after them.", "structure": {"cell": {"a": 8.414, "c": 8.889}, "sites": [["Cs", "4d", 0, 0.5, 0.25], ["Pd", "2a", 0, 0, 0], ["I", "4e", 0, 0, 0.3382], ["Br", "8h", 0.2066, 0.2066, 0]], "relaxed_in": "r²SCAN+rVV10", "starting_structure": "a measured one from the Crystallography Open Database"}, "values": {"refractive_index_at_long_wavelengths": 2.73, "electronic_permittivity": 7.91, "refractive_index_at_589_nm": 2.31, "refractive_index_at_589_nm_by_polarisation": {"across c": 2.49, "along c": 1.93}, "birefringence_at_long_wavelengths": 1.472, "birefringence_at_589_nm": 0.56, "abbe_number": null, "onset_of_direct_absorption_at_1_per_μm_eV": 1.59, "onset_above_band_gap_eV": 0.37, "onset_of_direct_absorption_at_10_per_μm_eV": 1.65, "direct_absorption_at_589_nm_per_μm": 34, "efficiency_of_an_ideal_solar_cell_0.5_μm_thick_by_direct_absorption_percent": 23.4}, "ground_state": {"method": "r²SCAN+rVV10", "program": "dft", "energy_above_hull_meV_per_atom": 0, "magnetic_order": "none"}, "notes_on_the_results": {"notes": ["Every transition is moved up by 0.58 eV, which makes the least direct gap 1.44 eV, as in HSE06. The band gap in HSE06 is 1.22 eV, and without phonons nothing is absorbed between the two.", "The transition across r²SCAN+rVV10's least direct gap, at the zone-boundary point k = (0.5, 0.5, 0), is weak: its Kane energy 2|p|²/m is 0.06 eV, as a mean over polarisations (0.09 across c and 0.00 along c). The first transition at that point whose mean Kane energy is 1 eV or more lies 0.32 eV higher.", "The polarisations' onsets lie close together: their spread, from where one reaches 1 per μm to where all do, is 0.04 eV.", "Up to 8 eV, the mean ε₂, smoothed, has peaks of 22 at 1.8 eV, 7.2 at 3.0 eV and 3.5 at 5.0 eV.", "Light of 589 nm lies above the direct gap, so the index there is the real part of a complex one, which we haven't tested and which can change fast with the wavelength. The mean index doesn't rise from 656 nm to 486, where it is 2.78 and 2.30, so it has no Abbe number.", "The mean indices, the absorption, its onsets and the efficiency are from n and k averaged over the three principal polarisations, whose permittivities are the eigenvalues of the complex tensor. The electronic permittivity is the mean of those eigenvalues in the static limit, and so needn't be the mean index squared. At 589 nm the three polarisations have indices of 1.93, 2.49 and 2.49, and coefficients 4πk/λ of 97, 2.2 and 2.2 per μm. Where the polarisations differ much, a real film or powder can be far from their mean, depending on its grains' size and orientation. Strong transitions at lower photon energies push at least one polarisation's ε₁ near or below zero there. Local fields and those transitions' lifetimes would move and weaken that resonance, so the values at this wavelength are only rough.", "Sunlight (AM1.5G) offers 39.1 mA/cm² above the band gap of 1.22 eV, of which a film 500 nm thick on a mirror, with no reflection at its front, absorbs 27.8 by direct transitions. With only the radiative loss of a perfect absorber with that gap, a film's efficiency would be 23.4%.", "Spin–orbit coupling, which is left out, narrows the least direct gap by 0.08 eV, and may move the onsets by as much.", "The remaining notes are on the crystal's structure and ground state.", "In our tests on compounds of Rh, Ir, Pd, Pt or Au with oxygen or a halogen, so narrow a gap in r²SCAN+rVV10 was typically 45 to 65% narrower than HSE06's, which may itself be too wide."]}, "run_times": {"this_property": ["HSE06 single point with band energies (9 atoms, 75 k-points, bands at 4 k-points): 36 s on 16 vCPUs (AMD EPYC).", "r²SCAN+rVV10 single point with independent-particle optics, 2 runs (9 atoms, 5×5×5 k-mesh): 22 s (1 k-point for the optics, 21 empty bands) and 8.3 min (59 empty bands) on 4 vCPUs (AMD EPYC).", "Together these used 44 vCPU-minutes."]}}